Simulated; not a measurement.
{"formula": "CoGa2O4", "space_group": "P4_122", "property": "orbital make-up of the electronic states", "method": {"name": "r²SCAN+U (U = 2.3 eV on Co), with Löwdin's projections of the states", "program": "our DFT code", "known_error": "In our tests on eleven compounds of Cr to Ni, VASP's U, which acts on other orbitals than our DFT code's, gave the d states 1 to 9 points more of the valence edge, in one made the lowest empty state another band's, and moved the d states' centre up by up to 0.4 eV and the anion's p down by up to 0.6 in the five where those were compared, while another choice of orbitals often changes a share by 10 to 60% of itself."}, "notes": ["Our DFT code projects the states on free atoms' orbitals, made orthogonal by Löwdin's method, and our own script averages over energy, so counts and shares are approximate.", "A shell's centre is the mean energy of the middle 80% of its filled states, over all its element's atoms, and its marks are the means around their 10% and 90% points. Its count includes its share of the bonds, so a formally empty shell has one too.", "What a shell has below the lowest energy that is counted, as in the 2s bands of N, O and F, is left out, so its count can be short.", "Energies are from the valence-band top, and states are counted down to −12 eV, or −17 for Ga 4s. A shell may have gaps between its marks, so its centre is a mean and needn't be a level. Weight in a distant band can pull a mark far out, and the centre too.", "The U lowers the filled states of the shell that it acts on and raises the empty ones, so these figures depend on its size.", "The shares of the highest filled and the lowest empty state are means over any states that are degenerate with them. Those within 0.3 eV can differ, since a flatter band nearby can outweigh that state.", "The remaining notes are on the crystal's structure and ground state.", "In our tests on oxides, the gap in r²SCAN with a U missed measured ones by 0.5 eV on average, and was about as often too wide as too narrow.", "r²SCAN+U can choose the wrong magnetic order, or give one to a crystal that really has none."], "caution": "Some of these results are doubtful; see the notes after them.", "structure": {"cell": {"a": 5.898, "c": 8.257}, "sites": [["Co", "4a", 0, 0.2418, 0], ["Ga", "4b", 0.5, 0.2431, 0], ["Ga", "4c", 0.2567, 0.2567, 0.375], ["O", "8d", 0.0084, 0.2631, 0.748], ["O", "8d", 0.2619, 0.4858, 0.9895]], "relaxed_in": "r²SCAN+U (U = 2.3 eV on Co)", "starting_structure": "a calculated one from the Open Quantum Materials Database"}, "values": {"filled_shells": {"Co 3d": {"electrons_per_atom": 7.2, "centre_eV": -2.45, "lower_mark_eV": -5.3, "upper_mark_eV": -0.3}, "Ga 4s": {"electrons_per_atom": 0.5, "centre_eV": -6.77, "lower_mark_eV": -8.1, "upper_mark_eV": -4.1}, "Ga 4p": {"electrons_per_atom": 0.7, "centre_eV": -4.74, "lower_mark_eV": -6.6, "upper_mark_eV": -2.6}, "O 2p": {"electrons_per_atom": 5.0, "centre_eV": -3.61, "lower_mark_eV": -6.5, "upper_mark_eV": -1.4}}, "shares_within_0.3_eV_of_the_valence_band_top_percent": {"Co 3d": 70, "O 2p": 28, "Ga 4p": 1, "the rest": 1}, "shares_within_0.3_eV_of_the_conduction_band_bottom_percent": {"Ga 4s": 43, "O 2p": 6, "Ga 4p": 3, "Co 3d": 1, "the rest": 47}, "shares_of_the_highest_filled_state_percent": {"Co 3d": 75, "O 2p": 23, "Ga 4p": 1, "the rest": 1}, "shares_of_the_lowest_empty_state_percent": {"Ga 4s": 46, "O 2p": 3, "Co 3d": 1, "the rest": 51}}, "ground_state": {"method": "r²SCAN+U", "program": "our DFT code", "energy_above_hull_meV_per_atom": 14, "magnetic_order": "antiferromagnetic"}, "notes_on_the_results": {"notes": ["The rest of the states lies in shells that aren't named, such as most elements' outer s, or in no orbital, as between the atoms. At the conduction-band bottom it is so large that the named shells are a poor description. Most metals' empty p shells aren't projected on, so their neighbours' counts and shares take in part of that weight.", "The remaining notes are on the crystal's structure and ground state.", "The crystal lies 14 meV per atom above another structure of this formula, one from the Materials Project in space group Fd-3m.", "The electrons with a U may settle in several states, and this is the lowest that a search found in this cell."]}, "run_times": {"this_property": ["Our DFT code, r²SCAN+U single point with density of states (56 atoms, 3×3×3 k-mesh, 7×7×7 k-mesh for the density of states, spin-polarised): 9.6 min on 16 vCPUs (AMD EPYC)."]}}